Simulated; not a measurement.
{"formula": "NiPtO4", "space_group": "Cmmm", "property": "Bader charges", "method": {"name": "r²SCAN+U (U = 2.4 eV on Ni), with Bader's analysis of the density", "program": "our DFT code", "known_error": "In our tests on over 100 crystals, our DFT code's and VASP's mean charges of an element differed by 0.01 e in the median, and by about 0.3 e at most, in perchlorates, where our DFT code's match a calculation with all the electrons."}, "notes": ["A Bader charge is not an oxidation state: in a salt it's usually smaller, and in an alloy it also counts how the atoms share the space.", "Our own script averages the atoms' charges, and gives any maximum of the density on a bond between two like atoms of a non-metal or metalloid to those atoms.", "Electrons between the atoms, as in an electride, count as an atom's unless the density has a maximum there.", "The values leave out spin–orbit coupling.", "The remaining notes are on the crystal's structure and ground state.", "The magnetic orders were compared without spin–orbit coupling, which is strong on Pt, and can change which is lowest.", "r²SCAN+U can choose the wrong magnetic order, or give one to a crystal that really has none."], "caution": "The crystal's structure or ground state is in some doubt; see the notes after the results.", "structure": {"cell": {"a": 6.255, "b": 6.547, "c": 3.062}, "sites": [["Ni", "2a", 0, 0, 0], ["Pt", "2c", 0.5, 0, 0.5], ["O", "4h", 0.1945, 0, 0.5], ["O", "4i", 0, 0.31, 0]], "relaxed_in": "r²SCAN+U (U = 2.4 eV on Ni)", "starting_structure": "a calculated one from the Open Quantum Materials Database"}, "values": {"mean_charges_e": {"Ni": 1.48, "Pt": 1.95, "O": -0.86}, "mean_basin_volumes_Å3": {"Ni": 8.0, "Pt": 11.5, "O": 10.8}}, "ground_state": {"method": "r²SCAN+U", "program": "our DFT code", "energy_above_hull_meV_per_atom": 41, "magnetic_order": "antiferromagnetic", "kind_of_order_is_decided_in_this_method": false}, "notes_on_the_results": {"notes": ["The remaining notes are on the crystal's structure and ground state.", "The crystal's relaxation began in space group P2/m with 6 atoms in the primitive cell, and ended within 0.03 Å of the higher symmetry of space group Cmmm.", "The magnetic order is undecided, since the lowest states are too close to rank with confidence.", "In its magnetic order, a distortion shifts atoms by up to 0.04 Å, which is averaged out in the structure that is given.", "The crystal comes out as a metal with its U, which suits insulators: a U favours moments, and an order of charges or orbitals that would open a gap can be missed.", "Spin–orbit coupling takes the ground state's density of states at the Fermi level from 0.11 to 0.14 per eV per atom."]}, "run_times": {"this_property": ["Our DFT code, r²SCAN+U single point with Bader charges (24 atoms, 360 k-points, spin-polarised): 68 s on 16 vCPUs (AMD EPYC)."]}}